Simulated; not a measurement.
{"formula": "K2CdAu4S4", "space_group": "Ibam", "property": "elastic stiffness", "method": {"name": "r²SCAN, from the stresses under strains of about 1% with the atoms relaxed, at 0 K", "program": "dft", "known_error": "In our tests of r²SCAN on semiconductors and insulators without moments, the bulk modulus was typically 6% from the measured one (167 crystals), and the shear modulus 4%, mostly too high (57)."}, "notes": ["The constants are the independent ones, in Voigt's notation, with x along a and y in the plane of a and b.", "The first three moduli are a polycrystal's, as Hill's means of Reuss's and Voigt's bounds, and they give the sound speeds and the Debye temperature. The hydrostatic bulk modulus is a single crystal's, in the limit of zero pressure. The minimum conductivity is Cahill's estimate of what vibrations alone would carry in the same solid fully disordered, at high temperature, and isn't the crystal's.", "An elastically stable crystal can still have unstable vibrations.", "The values leave out spin–orbit coupling.", "The remaining notes are on the crystal's structure and ground state.", "The gap in r²SCAN is typically 20 to 30% too narrow, by our tests.", "With spin–orbit coupling a gap in r²SCAN is usually too narrow, so it needn't be nearer the real one than the gap without."], "caution": "The crystal's structure or ground state is in some doubt; see the notes after the results.", "values": {"bulk_modulus_GPa": 31.5, "shear_modulus_GPa": 8.7, "young_modulus_GPa": 23.8, "poisson_ratio": 0.37, "elastically_stable": true, "elastic_constants_GPa": {"C11": 48.7, "C12": 29.3, "C13": 23.6, "C22": 35.3, "C23": 25.4, "C33": 45.5, "C44": 9.2, "C55": 8.7, "C66": 10.1}, "density_g_per_cm3": 6.68, "hydrostatic_bulk_modulus_GPa": 31.2, "bulk_modulus_bounds_GPa": [31.2, 31.8], "shear_modulus_bounds_GPa": [8.3, 9.0], "universal_anisotropy_index": 0.45, "bulk_over_shear_modulus": 3.64, "young_moduli_along_x_y_z_GPa": [24.1, 14.0, 27.0], "linear_compressibilities_along_x_y_z_per_TPa": [5.96, 16.4, 9.75], "longitudinal_sound_speed_km_per_s": 2.54, "transverse_sound_speed_km_per_s": 1.14, "mean_sound_speed_km_per_s": 1.28, "debye_temperature_K": 131, "minimum_lattice_thermal_conductivity_W_per_m_K": 0.31}, "structure": {"cell": {"a": 7.027, "b": 10.628, "c": 14.737}, "sites": [["K", "8j", 0.1632, 0.152, 0], ["Cd", "4a", 0, 0, 0.25], ["Au", "8e", 0.25, 0.25, 0.25], ["Au", "8i", 0, 0.5, 0.1363], ["S", "16k", 0.2177, 0.1117, 0.3703]], "relaxed_in": "r²SCAN", "starting_structure": "a measured one from the Crystallography Open Database"}, "ground_state": {"method": "r²SCAN", "program": "dft", "energy_above_hull_meV_per_atom": 0, "magnetic_order": "none"}, "notes_on_the_results": {"notes": ["The remaining notes are on the crystal's structure and ground state.", "The ground state's band edges weren't searched for again with spin–orbit coupling, so its gap with that may be too wide."]}, "run_times": {"this_property": ["r²SCAN relaxation in a fixed cell for the elastic constants, 7 runs (22 atoms, 32 k-points): from 11 s (2 steps) to 23 s (5 steps) on 16 vCPUs (AMD EPYC), summing to 2.0 min."]}}